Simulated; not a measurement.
{"formula": "BaPdSb", "space_group": "P6_3/mmc", "property": "Bader charges", "method": {"name": "r²SCAN+rVV10, with Bader's analysis of the density", "program": "our DFT code", "known_error": "In our tests on over 100 crystals, our DFT code's and VASP's mean charges of an element differed by 0.01 e in the median, and by about 0.3 e at most, in perchlorates, where our DFT code's match a calculation with all the electrons."}, "notes": ["A Bader charge is not an oxidation state: in a salt it's usually smaller, and in an alloy it also counts how the atoms share the space.", "Our own script averages the atoms' charges, and gives any maximum of the density on a bond between two like atoms of a non-metal or metalloid to those atoms.", "Electrons between the atoms, as in an electride, count as an atom's unless the density has a maximum there.", "The values leave out spin–orbit coupling."], "values": {"mean_charges_e": {"Ba": 1.32, "Pd": -0.72, "Sb": -0.6}, "mean_basin_volumes_Å3": {"Ba": 28.0, "Pd": 26.9, "Sb": 34.2}}, "structure": {"cell": {"a": 4.576, "c": 9.827}, "sites": [["Ba", "2a", 0, 0, 0], ["Pd", "2c", "1/3", "2/3", 0.25], ["Sb", "2d", "1/3", "2/3", 0.75]], "relaxed_in": "r²SCAN+rVV10", "starting_structure": "a calculated one from the Alexandria database"}, "ground_state": {"method": "r²SCAN+rVV10", "program": "our DFT code", "energy_above_hull_meV_per_atom": 0, "magnetic_order": "none"}, "run_times": {"this_property": ["Our DFT code, r²SCAN+rVV10 single point with Bader charges (6 atoms, 605 k-points): 16 s on 4 vCPUs (AMD EPYC)."]}}